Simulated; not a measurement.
{"formula": "Cu2ZnSiTe3S", "space_group": "Cm", "property": "infrared spectrum", "method": {"name": "r²SCAN, from the harmonic vibrations at Γ and the Born charges", "program": "dft", "known_error": "In our tests of r²SCAN on 200 measured infrared and Raman lines of 41 crystals, half of the frequencies were within 1.6% and nine in ten within 7%, soft ones worst, but no intensity was compared with a measurement."}, "notes": ["By symmetry, the optical modes are 12A′ + 9A″, seen in both Raman and infrared spectra.", "Only a few kinds of bond are examined in naming a mode's motion, so it may also stretch others.", "The lines are at their harmonic, transverse frequencies. Stability away from Γ wasn't calculated. Intensities are areas, averaged over directions and for a mole of the formula as it's written. A relative one has the largest as 100. Brackets give the direction of the field that is absorbed. Only the main shares of the kinetic energy are given.", "The values leave out spin–orbit coupling.", "The remaining notes are on the crystal's structure and ground state.", "r²SCAN puts Cu's and Ag's filled d levels too high, so such a compound's gap is typically 0.6 to 1.1 eV too narrow, and can close."], "structure": {"cell": {"a": 8.15, "b": 8.236, "c": 7.008, "beta": 124.71}, "sites": [["Cu", "4b", 0, 0.2234, 0], ["Zn", "2a", 0.4683, 0, 0.4627], ["Si", "2a", 0.0046, 0, 0.4626], ["Te", "2a", 0.6222, 0, 0.2084], ["Te", "4b", 0.12, 0.2422, 0.7334], ["S", "2a", 0.1074, 0, 0.2331]], "relaxed_in": "r²SCAN", "starting_structure": "a calculated one from the Open Quantum Materials Database"}, "values": {"infrared_active_lines": 21, "strongest_line_cm-1": 420, "its_intensity_km_per_mol": 482, "total_intensity_km_per_mol": 1556, "highest_polar_longitudinal_frequency_cm-1": 436, "lines": [{"frequency_cm-1": 61, "symmetry": "A′ (⊥ b)", "relative_intensity": 0, "raman_active": true, "kinetic_energy": "Te 44%, Zn 30%, Cu 20%"}, {"frequency_cm-1": 63, "symmetry": "A″ (∥ b)", "relative_intensity": 0, "raman_active": true, "kinetic_energy": "Te 49%, Cu 31%, Zn 18%"}, {"frequency_cm-1": 76, "symmetry": "A″ (∥ b)", "relative_intensity": 0, "raman_active": true, "kinetic_energy": "Cu 64%, Te 32%"}, {"frequency_cm-1": 91, "symmetry": "A″ (∥ b)", "relative_intensity": 0, "raman_active": true, "kinetic_energy": "Te 58%, Cu 36%"}, {"frequency_cm-1": 92, "symmetry": "A′ (⊥ b)", "relative_intensity": 0, "raman_active": true, "kinetic_energy": "Te 49%, Zn 38%"}, {"frequency_cm-1": 99, "symmetry": "A′ (⊥ b)", "relative_intensity": 2, "raman_active": true, "kinetic_energy": "Cu 42%, Te 37%"}, {"frequency_cm-1": 137, "symmetry": "A′ (⊥ b)", "relative_intensity": 6, "raman_active": true, "kinetic_energy": "Cu 67%, Te 20%"}, {"frequency_cm-1": 146, "symmetry": "A′ (⊥ b)", "relative_intensity": 16, "raman_active": true, "kinetic_energy": "Te 51%, Zn 36%"}, {"frequency_cm-1": 151, "symmetry": "A″ (∥ b)", "relative_intensity": 5, "raman_active": true, "kinetic_energy": "Cu 58%, Te 27%"}, {"frequency_cm-1": 157, "symmetry": "A″ (∥ b)", "relative_intensity": 0, "raman_active": true, "kinetic_energy": "Te 61%, Cu 31%"}, {"frequency_cm-1": 159, "symmetry": "A′ (⊥ b)", "relative_intensity": 1, "raman_active": true, "kinetic_energy": "Te 54%, Cu 44%"}, {"frequency_cm-1": 170, "symmetry": "A″ (∥ b)", "relative_intensity": 1, "raman_active": true, "kinetic_energy": "Te 61%, Cu 38%"}, {"frequency_cm-1": 170, "symmetry": "A′ (⊥ b)", "relative_intensity": 5, "raman_active": true, "kinetic_energy": "Cu 57%, Te 42%"}, {"frequency_cm-1": 173, "symmetry": "A′ (⊥ b)", "relative_intensity": 8, "raman_active": true, "kinetic_energy": "Te 53%, Zn 40%"}, {"frequency_cm-1": 176, "symmetry": "A″ (∥ b)", "relative_intensity": 22, "raman_active": true, "kinetic_energy": "Zn 51%, Te 41%"}, {"frequency_cm-1": 221, "symmetry": "A′ (⊥ b)", "relative_intensity": 2, "raman_active": true, "kinetic_energy": "S 45%, Si 25%, Te 17%"}, {"frequency_cm-1": 265, "symmetry": "A′ (⊥ b)", "relative_intensity": 21, "raman_active": true, "kinetic_energy": "S 81%"}, {"frequency_cm-1": 277, "symmetry": "A″ (∥ b)", "relative_intensity": 7, "raman_active": true, "kinetic_energy": "S 82%", "motion": "stretches Cu–S"}, {"frequency_cm-1": 339, "symmetry": "A″ (∥ b)", "relative_intensity": 53, "raman_active": true, "kinetic_energy": "Si 88%"}, {"frequency_cm-1": 344, "symmetry": "A′ (⊥ b)", "relative_intensity": 71, "raman_active": true, "kinetic_energy": "Si 83%"}, {"frequency_cm-1": 420, "symmetry": "A′ (⊥ b)", "relative_intensity": 100, "raman_active": true, "kinetic_energy": "Si 61%, S 37%", "motion": "stretches Si–S"}]}, "ground_state": {"method": "r²SCAN", "program": "dft", "energy_above_hull_meV_per_atom": 48, "magnetic_order": "none"}, "notes_on_the_results": {"notes": ["The Born charges, as means over directions and each element's atoms, are 0.74 for Cu, 2.22 for Zn, 2.46 for Si, −1.31 for Te and −2.23 for S. A line's dipole needn't follow from the mean Born charges, since their principal values run from 1.68 to 2.54 for Zn, from −2.16 to −0.63 for Te and from −3.24 to −1.47 for S."]}, "run_times": {"this_property": ["r²SCAN DFPT Γ-point phonons, permittivity and Born charges with their ground state (8 atoms, 200 k-points, further k-points of its own for the field's response): 2.2 min on 16 vCPUs (AMD EPYC)."]}}